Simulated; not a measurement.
{"formula": "KPO2NH", "space_group": "R-3", "property": "core-level binding energy in X-ray photoemission", "of": {"line": "N 1s"}, "method": {"name": "HSE06 without the valence electrons' spin–orbit coupling, with a core electron taken out of one atom in a supercell of 72 atoms, and the valence electrons relaxed (ΔSCF)", "program": "dft", "known_error": "In our tests without moments, this calculation in HSE06 missed 25 measured lines of B to Ti by 0.45 eV on average, mostly on the low side."}, "notes": ["The hole leaves the supercell charged. The DFT code adds 0.85 eV for its periodic images, with the electrons' permittivity of 2.4 to 2.5 that it gives in r²SCAN.", "Counted from the valence band's top, an energy tells as much of that top as of the atom's charge, and a spectrum that is counted from the Fermi level would lie higher.", "The energies are the calculation's own, with no measured line to set their scale. In the supercell, the DFT code's search for a lower state of the electrons was off. Satellites, vibrations and surfaces are left out.", "The remaining notes are on the crystal's structure and ground state.", "The gap in r²SCAN is typically 20 to 30% too narrow, by our tests."], "values": {"binding_energy_from_the_valence_band_top_eV": 395.52, "counted_from": "the valence band's top"}, "structure": {"cell": {"a": 12.641, "c": 10.174}, "sites": [["K", "18f", 0.0376, 0.2636, 0.0902], ["P", "18f", 0.0229, 0.1472, 0.6976], ["O", "18f", 0.029, 0.1749, 0.8411], ["O", "18f", 0.0392, 0.2437, 0.6], ["N", "18f", 0.0211, 0.1332, 0.3379], ["H", "18f", 0.0284, 0.1696, 0.43]], "relaxed_in": "r²SCAN", "starting_structure": "a calculated one from the Materials Project"}, "ground_state": {"method": "r²SCAN", "program": "dft", "energy_above_hull_meV_per_atom": 0, "magnetic_order": "none"}, "notes_on_the_results": {"notes": ["The same calculation in plain r²SCAN gives 396.77 eV. Part of that difference is the core's own, and alike in all of the element's crystals."]}, "run_times": {"this_property": ["HSE06 single point (36 atoms, 2×2×2 k-mesh): 15 s on 16 vCPUs (AMD EPYC).", "r²SCAN DFPT permittivity and Born charges with their ground state (36 atoms, 3×3×3 k-mesh, further k-points of its own for the field's response): 20 s on 16 vCPUs (AMD EPYC).", "pydefect, image-charge correction: 1 s on 4 vCPUs (AMD EPYC).", "HSE06 ΔSCF core-level binding energy from a ground state and a spin-polarised core-hole run (72 atoms, 4 k-points): 8.3 min on 32 vCPUs (AMD EPYC).", "r²SCAN single point (36 atoms, 2×2×2 k-mesh): 10 s on 4 vCPUs (AMD EPYC).", "r²SCAN ΔSCF core-level binding energy from a ground state and a spin-polarised core-hole run (72 atoms, 4 k-points): 48 s on 16 vCPUs (AMD EPYC).", "Together these used 4.8 vCPU-hours."]}}